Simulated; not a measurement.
{"formula": "C18H16BrNO2", "space_group": "P-1", "property": "relaxed structure and formation energy", "method": {"name": "r²SCAN+rVV10", "program": "dft", "known_error": "On molecular and organic crystals with hydrogen in our tests, none with a Hubbard U, it put 14 formation energies 0.1 eV per atom below their measured enthalpies, and made volumes 5% too small, on average. Its competing phases and elements may have used any of our builds. Put on one zero, their energies agreed within 0.13 meV per atom in nine of ten, but about one magnetic run in fifty ended in another state."}, "notes": ["The hull is built from a list of measured and predicted phases of these elements, in the same method. Most of those were relaxed by a learned potential and then loosely by DFT, which in a few left the potential's cell as it was.", "The formation energy leaves out zero-point energy, which matters with so much hydrogen, and in our tests those of compounds rich in N–H bonds lay 0.06 to 0.19 eV per atom below their measured enthalpies.", "The cohesive energy is relative to free atoms, and not to free molecules.", "An organic compound can lie far above the hull and still keep, since its bonds change only over high barriers.", "The groups are judged by their atoms' distances, and leave out bonds to metals.", "A label such as C1 counts that element's sites, in the structure's order.", "The formation energy is relative to graphite, H₂ molecules, O₂ molecules, N₂ molecules and solid Br₂.", "Our list of phases has no other structure of this formula, so none was compared.", "In a crystal of molecules, the gap in r²SCAN+rVV10 was typically 35 to 45% narrower than by G₀W₀ in our tests."], "values": {"formation_energy_eV_per_atom": -0.147, "energy_above_hull_meV_per_atom": 184, "cohesive_energy_eV_per_atom": 5.1, "band_gap_eV": 3.05, "gap_is_direct": true, "least_direct_gap_eV": 3.05, "density_g_per_cm3": 1.62, "volume_Å3_per_atom": 9.69, "magnetic_order": "none", "covalent_groups_of_non_metals_per_formula_unit": {"C7H9BrN": 1, "C11H7O2": 1}, "dimensions_of_bonding": 0, "is_polar": false, "nearest_neighbours_Å": {"H–N": 1.05, "C–H": 1.08, "C–O": 1.25, "C–C": 1.37, "C–Br": 1.91}, "neighbours": {"C1": "2 H at 1.09 Å (107° apart), 1 N at 1.48 Å and 1 C at 1.50 Å (N–C–C 114°)", "C2, C4, C6, C7, C9, C10, C11, C12, C15, C16 and C17": "1 H at 1.08 to 1.09 Å and 2 C at 1.37 to 1.42 Å (C–C–C 119 to 121°)", "C3, C5, C8 and C18": "3 C at 1.38 to 1.50 Å", "C13": "2 C at 1.39 and 1.40 Å (123° apart) and 1 Br at 1.91 Å", "C14": "2 O at 1.25 and 1.28 Å (124° apart) and 1 C at 1.50 Å", "H1, H5 and H11": "1 N at 1.05 Å, facing 1 O at 1.69 to 1.71 Å (N–H···O 158 to 175°)", "H2, H3, H4, H6, H7, H8, H9, H10, H12, H13, H14, H15 and H16": "1 C at 1.08 to 1.09 Å", "O1 and O2": "1 C at 1.25 to 1.28 Å", "N": "3 H at 1.05 Å and 1 C at 1.48 Å", "Br": "1 C at 1.91 Å"}, "lowest_mixture_of_other_formulas": [{"formula": "C", "share_of_atoms": 0.421}, {"formula": "CH4", "space_group": "I-43m", "share_of_atoms": 0.263, "formation_energy_eV_per_atom": -0.258, "structure_is_from": "the Materials Project"}, {"formula": "H2O", "space_group": "R-3", "share_of_atoms": 0.158, "formation_energy_eV_per_atom": -1.067, "structure_is_from": "the Materials Project"}, {"formula": "NH4Br", "space_group": "P-43m", "share_of_atoms": 0.158, "formation_energy_eV_per_atom": -0.6, "structure_is_from": "the Materials Project"}], "energy_above_that_mixture_meV_per_atom": 184}, "structure": {"cell": {"a": 4.597, "b": 11.519, "c": 15.169, "alpha": 67.42, "beta": 83.16, "gamma": 85.88}, "sites": [["C", "2i", 0.0174, 0.4146, 0.2291], ["C", "2i", 0.0191, 0.0339, 0.3434], ["C", "2i", 0.0494, 0.9824, 0.2002], ["C", "2i", 0.1572, 0.1117, 0.7507], ["C", "2i", 0.1386, 0.0573, 0.248], ["C", "2i", 0.1676, 0.0057, 0.1049], ["C", "2i", 0.1842, 0.0575, 0.6111], ["C", "2i", 0.2342, 0.5143, 0.7403], ["C", "2i", 0.2725, 0.1311, 0.6587], ["C", "2i", 0.2956, 0.6133, 0.324], ["C", "2i", 0.3385, 0.1537, 0.1976], ["C", "2i", 0.363, 0.4055, 0.8037], ["C", "2i", 0.3504, 0.5571, 0.6443], ["C", "2i", 0.3549, 0.7162, 0.9506], ["C", "2i", 0.3592, 0.1008, 0.0576], ["C", "2i", 0.4046, 0.6576, 0.228], ["C", "2i", 0.4176, 0.5044, 0.3886], ["C", "2i", 0.444, 0.1772, 0.1036], ["H", "2i", 0.0522, 0.5601, 0.9082], ["H", "2i", 0.0417, 0.6831, 0.7506], ["H", "2i", 0.0881, 0.0908, 0.3796], ["H", "2i", 0.1001, 0.9475, 0.0695], ["H", "2i", 0.1326, 0.5631, 0.0935], ["H", "2i", 0.1142, 0.6621, 0.3488], ["H", "2i", 0.207, 0.4136, 0.2665], ["H", "2i", 0.2262, 0.1677, 0.7876], ["H", "2i", 0.2804, 0.0731, 0.5387], ["H", "2i", 0.2812, 0.3681, 0.8791], ["H", "2i", 0.308, 0.4241, 0.1107], ["H", "2i", 0.3073, 0.7405, 0.1765], ["H", "2i", 0.3315, 0.4667, 0.4634], ["H", "2i", 0.4345, 0.2024, 0.6225], ["H", "2i", 0.413, 0.2094, 0.2338], ["H", "2i", 0.4454, 0.1205, 0.9839], ["O", "2i", 0.2078, 0.7152, 0.0259], ["O", "2i", 0.3521, 0.6295, 0.9177], ["N", "2i", 0.1059, 0.465, 0.1249], ["Br", "2i", 0.1877, 0.7054, 0.553]], "relaxed_in": "r²SCAN+rVV10", "before_relaxation": {"source": "a measured one from the Crystallography Open Database", "space_group": "P-1", "cell": {"a": 4.637, "b": 11.658, "c": 15.392, "alpha": 67.93, "beta": 82.16, "gamma": 86}, "sites": [["C", "2i", 0.0187, 0.4158, 0.2297], ["C", "2i", 0.035, 0.0344, 0.3442], ["C", "2i", 0.0565, 0.9856, 0.2015], ["C", "2i", 0.1502, 0.1092, 0.748], ["C", "2i", 0.1513, 0.0571, 0.2489], ["C", "2i", 0.167, 0.009, 0.1064], ["C", "2i", 0.1671, 0.0567, 0.6094], ["C", "2i", 0.2309, 0.5136, 0.7404], ["C", "2i", 0.2539, 0.1285, 0.6569], ["C", "2i", 0.3015, 0.6134, 0.3253], ["C", "2i", 0.3462, 0.1551, 0.1966], ["C", "2i", 0.3542, 0.4051, 0.8022], ["C", "2i", 0.3539, 0.5549, 0.6459], ["C", "2i", 0.3553, 0.714, 0.9523], ["C", "2i", 0.3583, 0.1031, 0.0584], ["C", "2i", 0.4137, 0.6583, 0.2303], ["C", "2i", 0.4187, 0.5049, 0.3885], ["C", "2i", 0.4462, 0.1781, 0.1035], ["H", "2i", 0.0282, 0.5569, 0.9035], ["H", "2i", 0.0351, 0.672, 0.7494], ["H", "2i", 0.0971, 0.0823, 0.376], ["H", "2i", 0.1085, 0.9592, 0.0755], ["H", "2i", 0.1153, 0.5488, 0.1034], ["H", "2i", 0.1452, 0.6564, 0.3474], ["H", "2i", 0.1879, 0.4189, 0.2616], ["H", "2i", 0.215, 0.1587, 0.7781], ["H", "2i", 0.2469, 0.0708, 0.5461], ["H", "2i", 0.2792, 0.374, 0.8672], ["H", "2i", 0.2833, 0.4325, 0.1122], ["H", "2i", 0.3335, 0.7317, 0.1876], ["H", "2i", 0.3432, 0.4733, 0.4534], ["H", "2i", 0.3894, 0.1925, 0.6241], ["H", "2i", 0.4082, 0.2054, 0.2265], ["H", "2i", 0.4318, 0.1179, 0.9945], ["O", "2i", 0.2171, 0.712, 0.0276], ["O", "2i", 0.3491, 0.6297, 0.9182], ["N", "2i", 0.1058, 0.4649, 0.1252], ["Br", "2i", 0.2001, 0.7017, 0.5568]]}}, "measured": ["Measured at 100 K: a = 4.637 Å, b = 11.658 Å, c = 15.392 Å, α = 67.93°, β = 82.16° and γ = 86.00° (Tanaka et al., CrystEngComm, 2014; COD 7214015). The relaxed volume is 3.6% smaller. In the measured cell, the relaxed fractional coordinates put every atom but H within 0.11 Å of its measured place, and every H within 0.24 Å. A measured place of H is often rough, above all where it was found with X-rays, which hardly see H and put it too near the atom that it is bonded to."], "notes_on_the_results": {"notes": ["DFT reaches this structure both by itself and after a learned potential has taken the relaxation's first steps. No distortion of lower symmetry was looked for, except any that an order of spins or orbitals brings, so the crystal may be unstable against one.", "The strongest bonds, judged by their lengths, form separate C₁₁H₇O₂ and C₇H₉NBr groups, and the shortest contact between those is H–O at 1.69 Å. Between atoms other than H it is O–N at 2.69 Å.", "No moments survive from a start with parallel spins.", "The band gap is direct, at the zone-boundary point k = (0, 0.5, 0). The valence bands are as high at a point near k = (0, 0.33, 0.11), to within 0.01 eV. The conduction bands are as low at the zone-boundary point k = (0, 0, 0.5), to within 0.01 eV. Here k is in the reciprocal axes of the conventional cell."]}, "run_times": {"relaxation_and_ground_state": ["The learned potential PET-MAD, first guess at the structure, which DFT may not use (76 atoms): 52 s on 4 vCPUs (Intel Xeon).", "r²SCAN+rVV10 single point, 2 runs (76 atoms, 16 k-points, spin-polarised): 45 to 46 s each on 16 vCPUs (Intel Xeon).", "r²SCAN+rVV10 relaxation, 4 runs (76 atoms): from 27 s (12 k-points, 6 steps) to 61 s (12 k-points, 10 steps) on 16 vCPUs (Intel Xeon), summing to 3.1 min.", "r²SCAN+rVV10 single point with band energies, 2 runs (76 atoms, 16 k-points): 19 s (bands at 53 k-points) and 36 s (bands at 95 k-points) on 16 vCPUs (AMD EPYC).", "Together these used 91 vCPU-minutes."]}}